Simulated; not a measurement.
{"formula": "Ag2W2O7", "space_group": "P-1", "property": "point defect", "of": {"defect": "O vacancy", "site": ["O", "2i", 0.1654, 0.5052, 0.6983]}, "method": {"name": "HSE06 supercell at one k-point, with the atoms held where r²SCAN left them after a search in PBEsol, and corrected for its size", "program": "VASP 6.6.1, with our DFT code for the band gap and the permittivities, and pydefect 0.10.1 for the correction", "known_error": "Seven anion vacancies' levels were 0.5 eV from measured ones on average."}, "notes": ["In such a compound of W, HSE06's gap may be too wide as well as too narrow, and the levels' depths err with it.", "The remaining notes are on the crystal's structure and ground state.", "r²SCAN puts Cu's and Ag's filled d levels too high, so such a compound's gap is typically 0.8 to 1.5 eV too narrow, and can close."], "caution": "Some of these results are doubtful; see the notes after them.", "structure": {"cell": {"a": 6.014, "b": 7.084, "c": 7.605, "alpha": 72.55, "beta": 85.53, "gamma": 76.52}, "sites": [["Ag", "2i", 0.2212, 0.2132, 0.2452], ["Ag", "2i", 0.2237, 0.835, 0.539], ["W", "2i", 0.2321, 0.2465, 0.7239], ["W", "2i", 0.2254, 0.7906, 0.046], ["O", "2i", 0.0733, 0.7865, 0.2954], ["O", "2i", 0.1075, 0.1426, 1.0018], ["O", "2i", 0.1654, 0.5052, 0.6983], ["O", "2i", 0.2771, 0.5361, 0.0686], ["O", "2i", 0.2987, 0.9016, 0.8046], ["O", "2i", 0.3424, 0.2271, 0.5051], ["O", "2i", 0.482, 0.816, 0.1536]], "relaxed_in": "r²SCAN", "starting_structure": "a measured one from the Crystallography Open Database"}, "values": {"host_band_gap_eV": 2.86, "stable_charges": [2, 0], "further_charges_may_be_stable": true, "transition_levels": [{"charges": "+2/0", "above_valence_band_eV": 1.96, "below_conduction_band_eV": 0.89}]}, "ground_state": {"method": "r²SCAN", "program": "our DFT code", "energy_above_hull_meV_per_atom": 0, "magnetic_order": "none"}, "notes_on_the_results": {"notes": ["Charges from +2 to 0 were calculated, in a supercell of 88 atoms whose images lie 10.1 Å apart. There, at one mean-value k-point, away from Γ, VASP relaxed seven defect structures with PBEsol, and then, with r²SCAN, the best at each charge that the defect held. A relaxation stops, often at its first step in the second functional, once it is predicted to gain under 4 meV more in the first or 8 meV in the second, and that gain is counted. One that runs out of steps may have up to 50 meV left. The size correction (after Kumagai and Oba) uses a static permittivity of 10 to 21 by axis. Of three sites it is on the one that is lowest at a charge of +2, by 0.74 and 1.17 eV in PBEsol. Its other charges were started only there, and on another site its levels may differ. Of the seven sites that O has, only three were calculated.", "VASP then ran HSE06 on three of the defect's structures and on the perfect cell, with the atoms held. Those are the states that were stable in r²SCAN or might become so, and the hybrid hasn't tested any other charge. The valence-band top is the perfect cell's highest level, moved by r²SCAN's step from its k-point to the true top, and the gap of 2.9 eV is HSE06's by our DFT code. These values leave out spin–orbit coupling, which narrows the ground state's gap by 0.03 eV.", "As the Fermi level rises through the gap, the defect's charge goes from +2 to 0. (+2/0) lies 1.96 eV above the valence-band top and 0.89 eV below the conduction-band bottom. It takes more than one electron at once (negative U), and there the charge +1 lies 0.11 eV higher. No negative state was found to be stable in the gap.", "Counting from the valence-band top, the study from r²SCAN's energies, in the same gap, has (+2/0) at 1.91 eV.", "At a charge of +2, its nearest W (at first 1.74 Å away) moves about 0.65 Å outwards. At a charge of 0, its nearest W (at first 1.74 Å away) moves about 0.65 Å outwards.", "No run was made at a negative charge, since the search stops where PBEsol shows no level of the defect's own for more electrons, so such a state isn't ruled out.", "The remaining notes are on the crystal's structure and ground state.", "The crystal's relaxation moved far from the starting structure."]}, "run_times": {"this_property": ["Our DFT code, r²SCAN single point (22 atoms, 36 k-points): 13 s on 4 vCPUs (Intel Xeon 6975P-C).", "Our DFT code, HSE06 single point with band energies (22 atoms, 36 k-points, bands at 1 k-point): 2.8 min on 16 vCPUs (AMD EPYC).", "Our DFT code, r²SCAN single point with band energies (22 atoms, 72 k-points, bands at 4 k-points): 19 s on 4 vCPUs (AMD EPYC 9R45).", "Our DFT code, r²SCAN DFPT Γ-point phonons, permittivity and Born charges with their ground state (22 atoms, 60 k-points, further k-points of its own for the field's response): 10 s on one H100 GPU.", "pydefect, finite-size charge corrections, 10 runs: 2 to 3 s each on 4 vCPUs, summing to 21 s.", "Its runs, timed or not, include those on the perfect crystal, and the semilocal search for the defect's structures."]}}